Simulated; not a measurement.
{"property": "core-level binding energies and their shifts (XPS)", "surface": "bare monoclinic ZrO₂(-111)", "species": "AlCl3 (aluminium trichloride), adsorbed whole. Its Al is bonded to 1 O of the surface; 2 of its Cl are each bonded to 1 Zr of the surface.", "structure_from": "r²SCAN+rVV10 in our DFT code relaxed it, after a search with a learned potential. It's the lowest structure found in which the adsorbate stays whole, but the search also met a lower product of a reaction. In that functional it lies at -3.50 eV from the clean slab and the free adsorbate.", "series": ["Core levels after adsorption of the methylaluminium chlorides on bare monoclinic ZrO₂(-111), changing the number of Cl", "Core levels after adsorption of compounds of Al on bare monoclinic ZrO₂(-111), changing the ligands", "Core levels after adsorption of the compounds MCl3 on bare monoclinic ZrO₂(-111), changing the central atom M", "Core levels after adsorption of AlCl3 on bare oxides, changing the oxide", "Core levels after adsorption of AlCl3 on monoclinic ZrO₂(-111), changing how the surface is ended"], "slab": "The slab was cut from the bulk crystal, with 3 trilayers, of which the lowest is held. Its back is bare and relaxed. Here its cell has 72 O, 36 Zr, Al and 3 Cl in all, on 1.33 nm², which makes 0.75 of the added species per nm².", "definition": "A binding energy is the energy that takes one electron out of that atom's core shell, with the other electrons relaxed and the nuclei held, as in the main line of an X-ray photoelectron spectrum (XPS). It counts from the clean face's vacuum level, with the substrate's own lines held where they are on the clean face, as spectra are aligned in practice. A measured spectrum counts from the sample's Fermi level, and so lies several eV lower, so it's the distances between the lines here, the substrate's included, that compare with one. A shift is this line less the other, so that a positive one is a higher binding energy. Its initial-state part is the change in the depth of the shell's Kohn–Sham level without a hole, and its final-state part is the rest, which is negative where the hole is better screened. Satellites, multiplets and vibrations are left out.", "method": "Plane-wave PAW DFT in VASP 6.6.1, in r²SCAN, HSE06 and PBEsol, all on that one structure, with a cutoff of 450 eV, real-space projectors, Gaussian smearing of 0.05 eV, the Γ point, and the Coulomb kernel cut off across the vacuum. The PAW files are O, Zr_sv, Al_GW and Cl_GW. Each energy is the difference of two self-consistent total energies, with and without the hole (ΔSCF). The hole is spherical and has no spin, and the rest of the core is frozen. The runs have no spin. The electron leaves the slab. Our own classical correction turns the thin slab, with a hole in every cell, into a thick solid with one hole. It treats the hole as a charge in a layered dielectric (after Komsa and Pasquarello, Phys. Rev. Lett. 110, 095505, 2013), whose permittivity is the slab's own answer to a field in r²SCAN. With a hole the bands' fillings are held, with few or no empty bands, so VASP's warnings of too few bands and of their order are expected. The energy is minimised until a step gains under 3 meV, or for at most 16 steps (twice, if those still gain over 30), in PBEsol from the ground state's orbitals, and then in each other functional from the last one's. That aims at the state which grows out of the ground state, though where the hole pulls an empty level down, electrons can drift into it. Charges are Bader's, from critic2, and count the hole's own. They're only a rough guide to a shift, since a hole makes its atom's basin swell, and the border between two atoms of one element moves easily. So a species' gain of Bader electrons overstates what the hole draws from the slab, most of all where its atom is bonded to the surface. A bond here is a distance within about 0.4 Å of the sum of two covalent radii.", "scale": "The calculation gives only differences, so each functional is made to match one measured line of each element, which no shift depends on: Al 2p3/2 at 72.7 eV from the Fermi level in aluminium (as given by Preobrajenski et al., 2021), with HSE06 made to match r²SCAN on AlCl3 gas instead; Cl 2p3/2 at 207.39 eV in HCl gas (as given by Beach, 1985); Zr 3d5/2 at 178.8 eV from the Fermi level in zirconium (as given by the X-Ray Data Booklet), with HSE06 made to match r²SCAN on ZrCl4 gas instead; O 1s at 539.9 eV in H2O gas (as given by Ozaki et al., 2016). ", "known_errors": "Our lab check was on OH, water and small molecules on oxides, half of them on TiO₂. r²SCAN missed 14 measured shifts between two lines of one element in one sample by 0.30 eV on average, or 11% of their mean size (HSE06 by 0.31 eV and PBEsol by 0.29 eV), and by 1.1 at most, and had the right sign in 14 of the 14 of 0.2 eV or more. It missed 4 distances between lines of unlike elements by 0.34 eV on average, or 0.16% (HSE06 by 0.26 eV and PBEsol by 0.53 eV), and by 0.5 at most. That met our own marks. It had no case like this one, with such a species on this sort of substrate, so these values' errors may be larger. A transition metal's own line in a compound is less sure: r²SCAN missed 6 measured shifts of Ti, Cr, Fe and Co between gases by 0.45 eV on average, or 18% (HSE06 by 0.30 eV). The scale of Al and Zr is set in a metallic crystal, and carries over to other materials less well. On such scales r²SCAN's binding energies of gases were off from measurements by -0.1 to +0.1 eV for Sn, -1.2 to -0.3 eV for Ti, -1.1 to -0.3 eV for Cr, +0.3 to +0.4 eV for Fe and +0.2 to +0.9 eV for Co (at most 0.3%), and no other element was tested. A distance between such a line and another element's has that error too, and shifts between like compounds should be surer. On the molecules by which we chose the PAW files, r²SCAN's shifts differed on average from those of all-electron PySCF, whose whole core relaxes, by 0.15 eV for Al (6%; 6 molecules; 0.09 eV in the final-state part alone), 0.09 eV for Cl (3%; 7 molecules; 0.03 eV in the final-state part alone), 0.05 eV for Zr (2%; 4 molecules; 0.05 eV in the final-state part alone) and 0.03 eV for O (2%; 8 molecules; 0.05 eV in the final-state part alone). In tests on a few insulators and semiconductors, a line moved by 0.03 eV on average and 0.16 at most with the holes twice as far apart, at the same coverage (21 holes, in PBEsol); by 0.03 eV on average and 0.10 at most with a thicker slab (9 holes, in PBEsol); by 0.01 eV on average and 0.08 at most with a finer k-mesh (15 holes, in PBEsol); by 0.03 eV on average and 0.13 at most with a cutoff of 600 eV and exact projectors (9 holes, in r²SCAN). Between our thin slabs of one compound, the distance of the substrate's own lines from each other varies by up to about 0.4 eV (0.7 in SrTiO₃). No shift of a surface species from a free molecule was checked against measurements, and such a one also has the error of the face's vacuum level. The lines are for this coverage, and include the field of the species in the other cells. In three PBEsol tests outside metals, a quarter of the coverage moved a line by 0.14 to 0.37 eV, or 14 to 27% of the species' change to the vacuum level. A line also depends on its structure: bonds 0.02 Å shorter moved one molecule's Hf 4f by 0.22 eV.", "substrate": {"about": "Its own lines are of a hole on one atom near the clean slab's middle, which is only 4 Å under its outermost atoms, moved by their initial-state shifts to the mean of that element's atoms there.", "binding_energy_eV": {"Zr 3d5/2": {"r²SCAN": 186.73, "HSE06": 186.76, "PBEsol": 186.43}, "O 1s": {"r²SCAN": 535.15, "HSE06": 535.18, "PBEsol": 535.34}}, "standard_deviation_of_those_atoms'_levels_in_r²SCAN_eV": {"Zr": 0.09, "O": 0.29}, "electronic_permittivity_in_the_slab's_middle_in_r²SCAN": 4.8, "change_of_the_vacuum_level_from_the_clean_face's_in_r²SCAN_eV": 0.8}, "lines": [{"line": "Al 2p3/2", "atom": "Al1", "which_is": "Al in AlCl3, bonded to 3 Cl, and to O of the surface", "atoms_like_it_with_itself": 1, "bond_lengths_ang": {"Cl": [2.1, 2.2, 2.2], "surface O": [1.74]}, "height_over_the_clean_face's_outermost_heavy_atom_ang": 1.6, "binding_energy_eV": {"r²SCAN": 79.73, "HSE06": 79.71, "PBEsol": 79.51}, "shifts": [{"from": "free AlCl3's Al bonded to 3 Cl", "eV": {"r²SCAN": -2.91, "HSE06": -2.93, "PBEsol": -2.9}, "initial-state_part_in_r²SCAN_eV": -1.59, "final-state_part_in_r²SCAN_eV": -1.32}], "in_r²SCAN": {"bader_charge_without_and_with_the_hole_e": [2.41, 2.65], "species'_gain_of_bader_electrons_with_the_hole": 0.23, "correction_for_the_hole's_images_already_included_eV": 2.61}}, {"line": "Cl 2p3/2", "atom": "Cl2", "which_is": "Cl in AlCl3, bonded to Al, and to Zr of the surface", "atoms_like_it_with_itself": 2, "bond_lengths_ang": {"Al": [2.2], "surface Zr": [2.79]}, "height_over_the_clean_face's_outermost_heavy_atom_ang": 1.8, "binding_energy_eV": {"r²SCAN": 204.35, "HSE06": 204.37, "PBEsol": 204.36}, "shifts": [{"from": "free AlCl3's Cl bonded to Al", "eV": {"r²SCAN": -2.08, "HSE06": -2.06, "PBEsol": -2.08}, "initial-state_part_in_r²SCAN_eV": -0.64, "final-state_part_in_r²SCAN_eV": -1.44}], "in_r²SCAN": {"bader_charge_without_and_with_the_hole_e": [-0.78, 0.0], "species'_gain_of_bader_electrons_with_the_hole": 0.16, "correction_for_the_hole's_images_already_included_eV": 2.61}}, {"line": "Cl 2p3/2", "atom": "Cl3", "which_is": "Cl in AlCl3, bonded to Al", "atoms_like_it_with_itself": 1, "bond_lengths_ang": {"Al": [2.1]}, "height_over_the_clean_face's_outermost_heavy_atom_ang": 3.1, "binding_energy_eV": {"r²SCAN": 204.01, "HSE06": 204.02, "PBEsol": 204.04}, "shifts": [{"from": "free AlCl3's Cl bonded to Al", "eV": {"r²SCAN": -2.42, "HSE06": -2.4, "PBEsol": -2.4}, "initial-state_part_in_r²SCAN_eV": -1.42, "final-state_part_in_r²SCAN_eV": -1.0}], "in_r²SCAN": {"bader_charge_without_and_with_the_hole_e": [-0.81, 0.04], "species'_gain_of_bader_electrons_with_the_hole": 0.12, "correction_for_the_hole's_images_already_included_eV": 2.83}}, {"line": "Zr 3d5/2", "atom": "Zr4", "which_is": "surface Zr bonded to 6 O, and to Cl of the species", "atoms_like_it_with_itself": 2, "bond_lengths_ang": {"O": [2.08, 2.09, 2.13, 2.19, 2.2, 2.27], "species Cl": [2.81]}, "height_over_the_clean_face's_outermost_heavy_atom_ang": -1.1, "binding_energy_eV": {"r²SCAN": 186.88, "HSE06": 186.92, "PBEsol": 186.55}, "shifts": [{"from": "the substrate's own line", "eV": {"r²SCAN": 0.15, "HSE06": 0.16, "PBEsol": 0.12}, "initial-state_part_in_r²SCAN_eV": 0.12, "final-state_part_in_r²SCAN_eV": 0.03}], "in_r²SCAN": {"bader_charge_without_and_with_the_hole_e": [2.65, 2.68], "correction_for_the_hole's_images_already_included_eV": 2.22}}, {"line": "O 1s", "atom": "O5", "which_is": "surface O bonded to 2 Zr, and to Al of the species", "atoms_like_it_with_itself": 1, "bond_lengths_ang": {"Zr": [2.09, 2.18], "species Al": [1.74]}, "height_over_the_clean_face's_outermost_heavy_atom_ang": 0.0, "binding_energy_eV": {"r²SCAN": 535.3, "HSE06": 535.31, "PBEsol": 535.44}, "shifts": [{"from": "the substrate's own line", "eV": {"r²SCAN": 0.16, "HSE06": 0.13, "PBEsol": 0.1}, "initial-state_part_in_r²SCAN_eV": -0.4, "final-state_part_in_r²SCAN_eV": 0.56}], "in_r²SCAN": {"bader_charge_without_and_with_the_hole_e": [-1.46, -0.87], "correction_for_the_hole's_images_already_included_eV": 2.37}}], "agreement_of_the_functionals": {"shifts_whose_sign_they_agree_on": 5, "shifts_whose_sign_they_disagree_on": 0, "their_mean_span": "0.03 eV, or 2% of the shifts' mean size"}, "clean_face's_top_atoms'_binding_energies_in_r²SCAN_eV": ["O bonded to 2 Zr, 0.0 Å deep: 534.21", "Zr bonded to 6 O, 1.4 Å deep: 186.75", "O bonded to 3 Zr, 0.4 Å deep: 534.88", "Zr bonded to 7 O, 1.4 Å deep: 186.50", "O bonded to 4 Zr, 2.1 Å deep: 535.05", "O bonded to 3 Zr, 0.9 Å deep: 534.73", "O bonded to 3 Zr, 2.5 Å deep: 534.99"], "structure": {"about": "In Å, with z along the outward normal. The atoms with lines are numbered, and the rest of the species and the slab's nearest atoms follow.", "cell_ang": [[11.97, 0.0, 0.0], [-4.981, 11.115, 0.0], [0.0, 0.0, 22.0]], "atoms": ["Al1 0.00 0.00 0.00", "Cl2 -1.60 1.49 0.22", "Cl3 1.47 0.07 1.49", "Zr4 -1.67 -2.39 -2.71", "O5 0.50 0.52 -1.58", "Cl -0.87 -2.03 -0.04", "O -1.63 -2.77 -4.76", "Zr 1.63 -0.21 -3.18", "O -2.87 -3.98 -2.08", "O 0.37 -1.82 -2.94", "Zr -1.13 1.62 -2.52", "O -0.41 -4.17 -2.57", "O -2.25 -0.32 -2.27", "O -3.73 -1.96 -3.55", "O -0.10 0.83 -4.09", "O 0.25 3.20 -2.51", "O 3.44 -0.26 -2.10", "O 2.60 1.75 -3.58", "O -2.21 3.50 -2.14", "Zr -4.74 -3.87 -3.06", "Zr 1.49 -3.64 -3.08", "Zr -3.37 -1.88 -5.66", "Zr -1.72 -5.84 -2.53", "Zr -4.16 0.07 -3.07"]}, "run_times": ["the ground state of a slab in VASP, in PBEsol and then r²SCAN and then HSE06, with its answer to a field (112 atoms): 3,618 s on 16 vCPUs (AMD EPYC).", "a core hole of a slab in VASP, in PBEsol and then r²SCAN and then HSE06, 5 runs (112 atoms): 1,478 to 1,860 s each on 16 vCPUs (AMD EPYC)."]}